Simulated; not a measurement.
{"material": "Y₃Si₅ on Ga₂AsP(110)", "family": "semiconductors under one contact", "design": {"semiconductor": "Ga2AsP", "face": "(110)", "contact": "Y3Si5"}, "name": "Y₃Si₅ on Ga₂AsP(110)", "semiconductor": "Ga2AsP", "semiconductor_face": "(110)", "contact": "Y3Si5", "contact_structure": "AlB₂ type with ordered vacancies", "contact_space_group": "P-62m", "spin": "none, so any magnetic order is left out", "terminating_element": null, "segregated_element": null, "method": "Periodic cells of alternating semiconductor and contact, each with two interfaces and its own orientation of the contact, which takes the strain. The learned potential PET-MAD chose each cell's endings and arrangement. Our DFT code then relaxed all but the semiconductor's middle in r²SCAN (PAW, 480 eV). A barrier joins r²SCAN's Fermi level to the bulk's HSE06 band edges through the electrostatic potential in that middle, with spin–orbit coupling in the valence edge. It and the interface energy are means of the cell's two interfaces. The interface energy is against the bulk semiconductor and the strained contact, whose strain energy is the learned potential's, at the chemical potentials given, which are in the middle of any range that is left free, and against the pure element for any added atoms. That with no reservoir has each cell at the potentials that favour it least, of those that the two crystals allow with the difference between the two mixed elements held as given. A relaxation has settled once its forces are under 0.12 eV/Å and the next step promises under 0.03 eV, or once they are under 0.35 eV/Å and two steps have gained under 0.03 eV.", "check_against_measurements": {"summary": "The calculated electron barriers were compared with 84 published values, for cleanly laid metals and a few silicides on 16 semiconductors, and their difference between two semiconductors under one contact was 0.42 eV off (root mean square), or 0.38 eV without two partly finished cases. Diamond, SiC, GaN and ZnO were then set aside, as their barriers had been 0.6 to 1.2 eV off in separate checks of changing the contact, and on the other eleven it was 0.30 eV off, against 0.58 eV for predicting none, with barriers that were 0.16 eV too low on average, and nearly 0.4 eV on ZnS, ZnTe and CdTe. The difference between two contacts on one III–V crystal was worse than predicting none, and so was that between two nitrides or other such compounds on Si or Ge. On Ge, counting a later comparison, six of the seven contacts that were calculated under 0.35 eV measure 0.49 to 0.60. The ordered alloys, InAs, GaSb, AlSb, AlP, BP, BAs, BeTe, CdSe, the polar faces of CdS, compound contacts on any of these but Si and Ge, hole barriers, interface energies and the effect of changing the face are unchecked.", "properties": {"electron barrier": {"bar": "missed, with an error in a change of 0.42 eV, against a bar of 0.40 and 1.50 for predicting no change, once two partly finished cases are counted", "least_change_taken_as_resolved": "0.45 eV"}}, "failed": {"a barrier's change between two contacts on one III–V crystal": "an error in a change of 0.22 eV, against a bar of 0.40 and 0.17 for predicting no change", "a barrier's change between two nitrides or other such compounds on Si or Ge": "an error in a change of 0.36 eV, against a bar of 0.40 and 0.26 for predicting no change"}}, "notes": ["arsenic's chemical potential is against its layers as r²SCAN relaxed them, which lie much further apart than in grey arsenic", "every interface is clean and at 0 K; the search lets the outer 3 to 4 Å of each crystal mix, which for a reactive metal can take up most or all of the contact, as that may be only 11 Å thick", "the search is short and can miss the lowest arrangement, and the barriers have no image lowering or band bending", "the k-mesh is shifted to leave out the zone's centre, so states at a band's very edge aren't sampled; a negative barrier means that the Fermi level lies in the band, and its size is rough", "VASP supplied the band edges' small steps from the k-mesh to the true extrema, and the spin–orbit shift", "the two mixed elements' chemical potentials differ as the energies of formation of GaAs and GaP do, or as nearly as the contact allows", "Ga₂AsP is an ordered crystal, which stands for the alloy with equal parts"], "caution": "Some of these results are doubtful; see the notes after them.", "electron_barrier_eV": 0.98, "hole_barrier_eV": 0.83, "hse06_band_gap_eV": 1.81, "interface_energy_J_per_m2": -0.07, "interface_energy_with_no_reservoir_J_per_m2": 0.77, "values_are": "means over the cells", "cells_without_a_result": 0, "barrier_standard_error_eV": 0.14, "barrier_standard_error_is": "from the 0.14 eV by which such a contact's cells usually scatter", "chemical_potentials_against_the_elements_eV": {"Ga": -0.44, "As": -0.44, "P": -0.59, "Y": -0.96, "Si": -0.58}, "cells": [{"contact_face": "(11-20)", "contact_strains_percent": [-3.3, -5.6], "area_angstrom2": 87.4, "formula": "As28Ga51P24Si40Y33", "electron_barrier_eV": 0.98, "hole_barrier_eV": 0.83, "interface_energy_J_per_m2": -0.07, "k_mesh": [4, 2, 1], "largest_force_eV_per_angstrom": 0.093, "relaxation_settled": true, "thickest_mixed_layer_angstrom": 1.8, "contact_atoms": 73, "contact_atoms_over_3.6_angstrom_from_the_semiconductors": 51, "structure_from_the_learned_potential": {"lattice_angstrom": [[7.861, 0.0, 0.0], [0.0, 11.122, 0.0], [-3.867, -3.705, 42.178]], "species": ["Si", "Si", "Si", "Si", "Si", "Si", "Si", "Si", "Si", "Si", "Y", "Y", "Y", "Y", "Y", "Y", "As", "As", "Ga", "Ga", "As", "Ga", "Y", "As", "Y", "Ga", "Ga", "P", "P", "P", "P", "Ga", "Ga", "Ga", "Ga", "Ga", "As", "Ga", "Ga", "As", "As", "As", "Ga", "P", "Ga", "P", "Ga", "P", "Ga", "P", "As", "Ga", "As", "Ga", "As", "Ga", "As", "Ga", "Ga", "P", "Ga", "P", "Ga", "P", "Ga", "P", "As", "Ga", "As", "Ga", "As", "Ga", "As", "Ga", "Ga", "P", "Ga", "P", "Ga", "P", "Ga", "P", "As", "Ga", "As", "Ga", "As", "Ga", "As", "Ga", "Ga", "P", "Ga", "P", "Ga", "P", "Ga", "P", "As", "As", "Ga", "As", "Ga", "As", "Ga", "Ga", "Ga", "Ga", "P", "P", "P", "Ga", "Ga", "P", "Ga", "As", "Y", "As", "Ga", "Ga", "As", "As", "Y", "Y", "Y", "Y", "Y", "Y", "Si", "Si", "Si", "Si", "Si", "Si", "Si", "Si", "Si", "Si", "Y", "Y", "Y", "Y", "Y", "Y", "Si", "Si", "Si", "Si", "Si", "Si", "Si", "Si", "Si", "Si", "Y", "Y", "Y", "Y", "Y", "Y", "Si", "Si", "Si", "Si", "Si", "Si", "Si", "Si", "Si", "Si", "Y", "Y", "Y", "Y", "Y", "Y"], "cartesian_positions_angstrom": [[3.788, 5.031, -16.734], [7.715, 4.938, -16.652], [3.811, 1.069, -16.696], [7.727, 8.901, -16.609], [7.706, 1.018, -16.624], [3.748, 8.923, -16.554], [3.794, 3.088, -15.472], [7.719, 6.877, -15.352], [7.72, 2.997, -15.305], [3.767, 6.899, -15.266], [1.956, 1.095, -14.583], [5.76, 8.871, -14.506], [5.622, 1.151, -14.481], [1.756, 8.786, -14.397], [1.86, 4.892, -14.215], [5.731, 4.907, -14.204], [7.724, 10.764, -13.468], [3.791, 10.276, -12.771], [7.128, 7.124, -12.714], [2.736, 2.438, -12.139], [7.823, 4.907, -12.075], [5.123, 2.637, -12.026], [-0.028, 2.148, -11.922], [3.802, 4.751, -11.918], [3.985, 7.587, -11.779], [0.296, 9.136, -11.579], [3.911, 11.134, -10.229], [1.933, 1.386, -9.933], [5.916, 1.365, -9.934], [5.873, 7.079, -9.766], [2.036, 7.097, -9.761], [0.032, 10.906, -9.831], [0.037, 5.792, -9.803], [3.93, 5.628, -9.556], [1.936, 2.676, -7.901], [5.944, 2.662, -7.904], [3.93, 9.821, -8.017], [5.853, 8.343, -7.805], [2.012, 8.341, -7.797], [0.009, 4.165, -7.954], [3.945, 4.051, -7.802], [7.861, 9.73, -7.744], [7.862, 0.08, -5.846], [5.89, 6.944, -5.887], [7.862, 5.585, -5.924], [5.897, 1.39, -5.898], [3.932, 0.038, -5.948], [1.973, 6.942, -5.884], [3.934, 5.6, -5.878], [1.967, 1.391, -5.902], [7.861, 9.732, -3.931], [5.896, 8.293, -3.931], [7.861, 4.171, -3.931], [5.896, 2.732, -3.931], [3.93, 9.732, -3.931], [1.965, 8.293, -3.931], [3.93, 4.171, -3.931], [1.965, 2.732, -3.931], [7.861, 0.049, -1.965], [5.896, 6.951, -1.965], [7.861, 5.61, -1.965], [5.896, 1.39, -1.965], [3.93, 0.049, -1.965], [1.965, 6.951, -1.965], [3.93, 5.61, -1.965], [1.965, 1.39, -1.965], [7.861, 9.732, 0.0], [5.896, 8.293, 0.0], [7.861, 4.171, 0.0], [5.896, 2.732, 0.0], [3.93, 9.732, 0.0], [1.965, 8.293, 0.0], [3.93, 4.171, 0.0], [1.965, 2.732, 0.0], [7.861, 0.049, 1.965], [5.896, 6.951, 1.965], [7.861, 5.61, 1.965], [5.896, 1.39, 1.965], [3.93, 0.049, 1.965], [1.965, 6.951, 1.965], [3.93, 5.61, 1.965], [1.965, 1.39, 1.965], [7.861, 9.732, 3.931], [5.896, 8.293, 3.931], [7.861, 4.171, 3.931], [5.896, 2.732, 3.931], [3.93, 9.732, 3.931], [1.965, 8.293, 3.931], [3.93, 4.171, 3.931], [1.965, 2.732, 3.931], [7.866, -0.006, 5.956], [5.892, 6.987, 5.896], [7.849, 5.621, 5.876], [5.906, 1.333, 5.877], [3.927, 0.022, 5.936], [1.953, 6.974, 5.9], [3.927, 5.643, 5.861], [1.957, 1.347, 5.87], [3.947, 4.045, 7.698], [7.838, 4.106, 7.778], [5.887, 8.39, 7.828], [3.908, 9.793, 7.994], [1.958, 8.354, 7.854], [0.002, 9.79, 8.051], [1.936, 2.68, 7.812], [5.904, 2.631, 7.845], [4.016, 5.417, 9.604], [7.834, 5.597, 9.657], [2.071, 6.836, 9.651], [5.896, 6.997, 9.697], [1.922, 1.486, 9.857], [3.884, 11.231, 10.045], [7.792, 11.27, 10.113], [5.844, 1.478, 9.908], [1.969, 2.963, 11.72], [4.063, 4.387, 11.819], [3.95, 7.442, 11.761], [7.836, 4.543, 11.828], [1.131, 6.888, 11.924], [6.803, 7.88, 11.959], [3.747, 10.414, 12.473], [7.675, 10.73, 12.607], [5.629, 1.728, 12.655], [1.904, 1.119, 14.007], [5.865, 5.081, 13.944], [1.946, 4.885, 13.972], [1.746, 8.858, 14.046], [5.77, 9.296, 14.273], [3.874, 6.989, 14.87], [7.659, 2.968, 14.943], [3.983, 2.966, 14.968], [7.752, 6.92, 15.004], [4.006, 0.906, 16.081], [7.653, 0.92, 16.095], [3.895, 4.965, 16.227], [7.777, 4.919, 16.274], [3.8, 8.836, 16.326], [7.774, 8.826, 16.352], [5.81, 6.856, 17.309], [1.888, 6.828, 17.282], [5.812, 10.422, 17.685], [1.878, 10.494, 17.538], [5.816, 3.123, 17.439], [1.91, 3.117, 17.365], [7.791, 1.262, 18.467], [3.844, 1.254, 18.464], [7.781, 5.261, 18.697], [3.852, 5.248, 18.676], [7.802, 8.341, 18.785], [3.826, 8.349, 18.762], [7.801, 10.479, 19.809], [3.827, 10.476, 19.804], [7.789, 3.175, 19.754], [3.846, 3.172, 19.754], [5.815, 1.276, 20.78], [1.888, 1.283, 20.792], [5.813, 4.907, 20.927], [1.889, 4.906, 20.926], [5.81, 8.739, 20.949], [1.89, 8.73, 20.953], [7.777, 6.812, 21.763], [3.85, 6.818, 21.787], [7.784, 10.878, 22.219], [3.85, 10.859, 22.206], [7.779, 2.823, 22.195], [3.853, 2.808, 22.206], [7.773, 4.929, 23.208], [3.853, 4.921, 23.195], [7.784, 8.723, 23.141], [3.846, 8.728, 23.182], [5.812, 6.835, 24.182], [1.885, 6.815, 24.188], [5.811, 10.526, 24.414], [1.895, 10.532, 24.414], [5.81, 3.135, 24.439], [1.89, 3.147, 24.446]]}, "structure_relaxed_in_r2scan": {"lattice_angstrom": [[7.861, 0.0, 0.0], [0.0, 11.122, 0.0], [-3.841, -3.703, 42.172]], "species": ["Si", "Si", "Si", "Si", "Si", "Si", "Si", "Si", "Si", "Si", "Y", "Y", "Y", "Y", "Y", "Y", "As", "As", "Ga", "Ga", "As", "Ga", "Y", "As", "Y", "Ga", "Ga", "P", "P", "P", "P", "Ga", "Ga", "Ga", "Ga", "Ga", "As", "Ga", "Ga", "As", "As", "As", "Ga", "P", "Ga", "P", "Ga", "P", "Ga", "P", "As", "Ga", "As", "Ga", "As", "Ga", "As", "Ga", "Ga", "P", "Ga", "P", "Ga", "P", "Ga", "P", "As", "Ga", "As", "Ga", "As", "Ga", "As", "Ga", "Ga", "P", "Ga", "P", "Ga", "P", "Ga", "P", "As", "Ga", "As", "Ga", "As", "Ga", "As", "Ga", "Ga", "P", "Ga", "P", "Ga", "P", "Ga", "P", "As", "As", "Ga", "As", "Ga", "As", "Ga", "Ga", "Ga", "Ga", "P", "P", "P", "Ga", "Ga", "P", "Ga", "As", "Y", "As", "Ga", "Ga", "As", "As", "Y", "Y", "Y", "Y", "Y", "Y", "Si", "Si", "Si", "Si", "Si", "Si", "Si", "Si", "Si", "Si", "Y", "Y", "Y", "Y", "Y", "Y", "Si", "Si", "Si", "Si", "Si", "Si", "Si", "Si", "Si", "Si", "Y", "Y", "Y", "Y", "Y", "Y", "Si", "Si", "Si", "Si", "Si", "Si", "Si", "Si", "Si", "Si", "Y", "Y", "Y", "Y", "Y", "Y"], "cartesian_positions_angstrom": [[3.762, 5.024, -16.751], [7.695, 4.936, -16.675], [3.815, 1.123, -16.692], [7.713, 8.883, -16.58], [7.663, 1.01, -16.593], [3.717, 8.874, -16.542], [3.778, 3.123, -15.442], [7.686, 6.847, -15.325], [7.709, 3.01, -15.315], [3.748, 6.867, -15.263], [1.984, 1.073, -14.599], [5.707, 8.876, -14.483], [5.568, 1.188, -14.417], [1.727, 8.758, -14.383], [1.812, 4.882, -14.228], [5.732, 4.902, -14.212], [7.706, 10.764, -13.54], [3.772, 10.311, -12.741], [7.115, 7.168, -12.666], [2.819, 2.415, -12.159], [7.801, 4.913, -12.061], [5.189, 2.727, -11.944], [0.021, 2.137, -11.97], [3.772, 4.794, -11.968], [3.917, 7.628, -11.755], [0.594, 9.15, -11.644], [3.919, 11.13, -10.194], [1.963, 1.407, -9.939], [5.93, 1.362, -9.948], [5.815, 7.043, -9.748], [2.017, 7.07, -9.72], [0.09, 10.885, -9.913], [-0.0, 5.793, -9.791], [3.896, 5.596, -9.573], [1.938, 2.674, -7.903], [5.951, 2.649, -7.908], [3.922, 9.826, -7.985], [5.841, 8.343, -7.814], [1.997, 8.348, -7.784], [0.006, 4.17, -7.939], [3.947, 4.033, -7.799], [7.849, 9.738, -7.783], [7.858, 0.068, -5.864], [5.891, 6.952, -5.888], [7.86, 5.595, -5.924], [5.902, 1.391, -5.892], [3.928, 0.058, -5.939], [1.974, 6.942, -5.877], [3.938, 5.597, -5.892], [1.955, 1.392, -5.896], [7.861, 9.732, -3.931], [5.896, 8.293, -3.931], [7.861, 4.171, -3.931], [5.896, 2.732, -3.931], [3.93, 9.732, -3.931], [1.965, 8.293, -3.931], [3.93, 4.171, -3.931], [1.965, 2.732, -3.931], [7.861, 0.049, -1.965], [5.896, 6.951, -1.965], [7.861, 5.61, -1.965], [5.896, 1.39, -1.965], [3.93, 0.049, -1.965], [1.965, 6.951, -1.965], [3.93, 5.61, -1.965], [1.965, 1.39, -1.965], [7.861, 9.732, 0.0], [5.896, 8.293, 0.0], [7.861, 4.171, 0.0], [5.896, 2.732, 0.0], [3.93, 9.732, 0.0], [1.965, 8.293, 0.0], [3.93, 4.171, 0.0], [1.965, 2.732, 0.0], [7.861, 0.049, 1.965], [5.896, 6.951, 1.965], [7.861, 5.61, 1.965], [5.896, 1.39, 1.965], [3.93, 0.049, 1.965], [1.965, 6.951, 1.965], [3.93, 5.61, 1.965], [1.965, 1.39, 1.965], [7.861, 9.732, 3.931], [5.896, 8.293, 3.931], [7.861, 4.171, 3.931], [5.896, 2.732, 3.931], [3.93, 9.732, 3.931], [1.965, 8.293, 3.931], [3.93, 4.171, 3.931], [1.965, 2.732, 3.931], [7.875, 0.008, 5.948], [5.895, 6.992, 5.896], [7.851, 5.629, 5.879], [5.913, 1.345, 5.88], [3.93, 0.041, 5.926], [1.959, 6.977, 5.902], [3.932, 5.646, 5.865], [1.963, 1.366, 5.868], [3.953, 4.064, 7.714], [7.84, 4.116, 7.784], [5.891, 8.403, 7.819], [3.912, 9.81, 7.975], [1.97, 8.355, 7.855], [0.014, 9.798, 8.028], [1.942, 2.692, 7.822], [5.903, 2.64, 7.856], [4.029, 5.449, 9.619], [7.835, 5.617, 9.654], [2.076, 6.858, 9.671], [5.916, 7.024, 9.696], [1.924, 1.5, 9.857], [3.878, 11.251, 10.023], [7.801, 11.279, 10.088], [5.845, 1.482, 9.921], [1.985, 2.948, 11.75], [4.072, 4.411, 11.829], [3.947, 7.471, 11.775], [7.84, 4.529, 11.819], [1.106, 6.845, 11.953], [6.863, 8.01, 11.931], [3.749, 10.404, 12.451], [7.661, 10.644, 12.557], [5.614, 1.716, 12.69], [1.892, 1.083, 14.018], [5.864, 5.044, 13.975], [1.947, 4.856, 13.993], [1.76, 8.811, 14.096], [5.749, 9.245, 14.289], [3.878, 6.945, 14.919], [7.659, 2.957, 14.946], [3.987, 2.963, 14.978], [7.761, 6.882, 15.033], [3.992, 0.902, 16.081], [7.67, 0.921, 16.114], [3.897, 4.937, 16.254], [7.776, 4.892, 16.276], [3.789, 8.819, 16.345], [7.778, 8.815, 16.36], [5.81, 6.833, 17.318], [1.889, 6.8, 17.302], [5.81, 10.412, 17.667], [1.879, 10.478, 17.561], [5.815, 3.108, 17.453], [1.908, 3.075, 17.363], [7.778, 1.258, 18.471], [3.855, 1.257, 18.471], [7.77, 5.225, 18.675], [3.867, 5.217, 18.668], [7.803, 8.328, 18.772], [3.824, 8.353, 18.748], [7.796, 10.464, 19.782], [3.836, 10.467, 19.783], [7.794, 3.158, 19.746], [3.849, 3.155, 19.754], [5.817, 1.279, 20.764], [1.889, 1.29, 20.773], [5.817, 4.889, 20.945], [1.891, 4.894, 20.934], [5.814, 8.728, 20.96], [1.891, 8.732, 20.962], [7.786, 6.8, 21.797], [3.85, 6.814, 21.832], [7.789, 10.823, 22.169], [3.851, 10.812, 22.171], [7.784, 2.863, 22.171], [3.845, 2.859, 22.186], [7.772, 4.924, 23.224], [3.855, 4.927, 23.221], [7.789, 8.717, 23.147], [3.845, 8.722, 23.202], [5.822, 6.832, 24.195], [1.881, 6.813, 24.195], [5.822, 10.512, 24.411], [1.897, 10.531, 24.409], [5.801, 3.149, 24.461], [1.891, 3.169, 24.47]]}}], "notes_on_the_results": {"notes": ["in its cell the two crystals have mixed, so the interface isn't abrupt: the barrier there is that of the mixed layer found, and not of the contact's own crystal and face, and the interface energy includes the heat of that reaction, as far as this thin cell and short search let it go", "the search could add or remove atoms at the chemical potentials given, as if from a reservoir, and the interface energy includes what that gained; had the two crystals been their only source, with pure elements left over or the alloy's proportions shifted, the same cells would give 0.77 J/m², or less if those elements reacted in turn"]}, "run_times": ["structure search with the learned potential PET-MAD (176 atoms): 854 s on 16 vCPUs (AMD EPYC).", "r²SCAN relaxation in our DFT code (176 atoms): 277 s on 16 vCPUs (AMD EPYC).", "r²SCAN single point in our DFT code (176 atoms): 828 s on 16 vCPUs (AMD EPYC)."]}